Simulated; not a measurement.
{"title": "Diffusion of Re through TaB₂, by Ta vacancies", "series": ["Guests in TaB₂, on the Ta site", "Re in conducting borides, oxides and phosphides, on a metal's site"], "method": "Plane-wave PAW DFT in our DFT code, in a neutral periodic cell of the ideal crystal, of fixed size, at 0 K, with no zero-point energy or spin–orbit coupling. The learned potential PET-OMat-S 1.0 proposed starting structures, and gives none of the values. r²SCAN relaxed them with quicker settings: a 2×2×2 k-mesh, a smearing of 0.2 eV, coarser grids, larger cores for a host's late metals, and plane waves that fade out around 390 eV. r²SCAN's energies are single points at those structures, on a 6×6×5 mesh (interpolated from a coarser one) with that cutoff at 450 eV and a search for lower electronic and magnetic states, and are extrapolated from a smearing of 0.1 eV to none. PBEsol, RPBE and optB86b-vdW gave single points on the coarse mesh, with spin only where r²SCAN has moments and with those structures stretched to each one's own lattice, and take r²SCAN's correction for the mesh. Tantalum has 13 valence electrons.", "search": "The potential found 8 forms and tried 42 paths between them. r²SCAN then made 9 relaxations, screened the saddles that could matter by single points, and made 3 climbing-image elastic bands, from bent starts. No saddle's vibrations were calculated. The search allows one vacancy, within 5.6 Å of the guest, and at most one host atom on a wrong site, so it leaves out clusters of vacancies. This is diffusion through the perfect lattice, while in a real film grain boundaries are often much faster.", "definitions": "The migration barrier is the highest saddle of the lowest path found on which the guest can travel without end, over the defect's lowest form. The pair has to travel as a whole, so the vacancy must also get round the guest, or leave it and come back. A binding energy is positive where the two attract. The activation energies are the highest saddle over the lone guest on its site, with and without the cost of making the vacancy, and hold at low temperature while few guests are paired. But where a vacancy costs less than the binding energy, most guests on these sites are paired in equilibrium, so the one with equilibrium vacancies counts from the pair, and equals the migration barrier. Clusters aren't allowed for. A guest that prefers another sort of site has to pay that difference too. A removed host atom joins its own pure element (body-centred cubic Ta; α-rhombohedral B), so energies for different sites aren't for one equilibrium. A relaxation volume is by how much the defect would swell the crystal at a fixed shape (which the bulk modulus also assumes), and directions are on the conventional cell's three axes.", "known_errors": "Against measurements, the main method's activation energies with equilibrium vacancies, taken at a pure element's chemical potential or midway between the two and not at these records' narrower limits, were 51% off on average (2.25 eV, and at worst 101% too high, for Mo in MoSi₂) for 10 cases in TiC, ZrC, NbC, NiAl, MoSi₂, TiSi₂, CoSi₂ and TiN, and 9 were too high. That misses our mark for the values. The other functionals erred alike. The cell's size and the search's limits explain a part. The rest, which wasn't tested, is probably that real samples are off stoichiometry, and diffuse by clusters of defects or along boundaries. So diffusion in a real film may be many decades faster. The barrier wasn't checked apart from the other terms. In tests, a final mesh 1.6 times as dense moved 9 barriers by 0.01 eV on average (0.4% of their size, and 0.03 eV at most), and 21 vacancies' formation energies by 0.03 eV on average (1.4% of their size, and 0.13 eV at most). Cells of twice the size moved 14 barriers by 0.09 eV on average (3.0% of their size, and 0.39 eV at most), and 12 vacancies' formation energies by 0.07 eV on average (2.3% of their size, and 0.29 eV at most). VASP in our DFT code's place moved 7 barriers by 0.01 eV on average (0.3% of their size, and 0.02 eV at most), and 4 vacancies' formation energies by 0.01 eV on average (0.3% of their size, and 0.02 eV at most). The search can miss a lower path or form. Of 53 routes that a test searched again, twice as hard and with other potentials, 4 ended with a saddle or a resting form over 0.1 eV lower, and 2 with one that much higher, by up to 23% of the barrier. Binding energies are less sure in proportion. The denser mesh moved 7 of them by 0.03 eV on average (9% of their size, and 0.06 eV at most), and the larger cells moved 10 by 0.04 eV (10%, and 0.14 eV at most).", "host": {"name": "TaB₂", "structure": "AlB₂ type", "space_group": "P6/mmm (191)", "r²SCAN lattice constants, Å": [3.09, 3.09, 3.304], "r²SCAN bulk modulus, GPa": 315, "supercell": "192 sites, at least 12.36 Å from their images", "formation energy, eV per atom": {"r²SCAN": -0.68, "PBEsol": -0.71, "RPBE": -0.63, "optB86b-vdW": -0.66}, "r²SCAN mean Bader charges, e": {"Ta": 1.52, "B": -0.76}}, "values": {"migration barrier, eV": {"r²SCAN": 4.94, "PBEsol": 5.26, "RPBE": 4.73, "optB86b-vdW": 4.89}, "vacancy's formation energy, eV": {"against pure Ta": {"r²SCAN": 0.17, "PBEsol": 0.76, "RPBE": 0.18, "optB86b-vdW": 0.42}}, "binding energy of the lowest pair, eV": {"r²SCAN": 0.03, "PBEsol": 0.1, "RPBE": 0.03, "optB86b-vdW": 0.08}, "activation energy at a fixed concentration of vacancies, eV": {"r²SCAN": 4.91, "PBEsol": 5.16, "RPBE": 4.7, "optB86b-vdW": 4.82}, "r²SCAN binding energy of a pair 5.35 Å apart, partly with the quicker settings, eV": -0.03, "the path's highest hop that moves the guest": {"in which": "the guest moves 2.91 Å", "its top over the lowest pair, eV": {"r²SCAN": 3.86, "PBEsol": 4.13, "RPBE": 3.78, "optB86b-vdW": 3.85}}, "directions": "That barrier is for travel within the (0 0 1) plane or any equivalent. A vacancy that goes further than 5.6 Å from the guest wasn't tried, and might open more directions at that barrier.", "migration barrier in all three dimensions (an upper bound), eV": {"r²SCAN": 7.67, "PBEsol": 8.09, "RPBE": 7.24, "optB86b-vdW": 7.64}, "agreement": "r²SCAN, PBEsol, RPBE and optB86b-vdW put the migration barrier from 4.73 to 5.26 eV, a spread of 11% of r²SCAN's value."}, "rates": {"about": "Each is log₁₀ of a rate in s⁻¹, as ν exp(−E/kT) with that functional's energy. ν is 3.7 THz, the frequency in a sine-shaped well of the limiting hop's r²SCAN height, length and mass. That leaves out the entropy and the number of equivalent hops, which can add two or more decades, and an error of 0.1 eV is 0.75 decades at 400 °C.", "one pair's passages over the highest saddle": {"100 °C": {"r²SCAN": -54.1, "PBEsol": -58.5, "RPBE": -51.4, "optB86b-vdW": -53.5}, "400 °C": {"r²SCAN": -24.4, "PBEsol": -26.8, "RPBE": -22.9, "optB86b-vdW": -24.1}, "800 °C": {"r²SCAN": -10.6, "PBEsol": -12.1, "RPBE": -9.7, "optB86b-vdW": -10.4}}}, "the lowest form, in r²SCAN": {"form": "The guest is on a site of Ta, 0.27 Å from its centre. Empty site: Ta (3.0 Å from the guest).", "guest's nearest atoms' distances, Å": {"B": [2.28, 2.28, 2.28, 2.28, 2.28, 2.28, 2.59, 2.59, 2.6, 2.6, 2.6, 2.6]}, "guest's Bader charge, e": 0.52, "guest's Bader volume, Å³": 13.8, "guest's moment, μB": 0.0, "relaxation volume, Å³": -5.2, "atoms around the guest (x y z from it, Å)": "B 0.00 -1.75 -1.46; B 1.51 -0.87 -1.46; B 0.00 1.75 -1.46; B -1.52 -0.87 -1.46; B 1.51 0.88 -1.46; B -1.52 0.88 -1.46; B 0.00 -1.75 1.91; B 1.52 -0.87 1.91; B 1.52 0.88 1.91; B -1.52 -0.87 1.91; B 0.00 1.76 1.91; B -1.52 0.88 1.91; Ta 1.54 -2.67 0.28; Ta -1.54 -2.67 0.28; Ta 3.08 0.00 0.29; Ta 1.54 2.67 0.28; Ta -3.08 0.00 0.29; Ta -1.54 2.67 0.28"}, "the highest saddle, in r²SCAN": {"on a hop in which": "an atom of Ta moves 3.07 Å", "that atom's nearest atoms' distances, Å": {"B": [2.09, 2.09, 2.3, 2.3, 2.45, 2.45, 2.45, 2.45], "Re": [2.58]}, "guest's nearest atoms' distances, Å": {"B": [2.16, 2.16, 2.28, 2.28, 2.32, 2.32, 2.59, 2.59, 2.63, 2.63], "Ta": [2.58, 2.77, 2.79]}, "guest's Bader charge, e": 0.18, "guest's Bader volume, Å³": 13.6, "guest's moment, μB": 0.0, "relaxation volume, Å³": 3.9, "atoms around the guest (x y z from it, Å)": "B -1.16 0.64 1.70; B -1.16 0.64 -1.70; B 0.41 1.49 1.68; B 0.41 1.49 -1.69; B -1.10 -1.15 1.68; B -1.10 -1.15 -1.68; Ta 2.22 -1.32 0.00; B 1.96 0.50 1.61; B 1.96 0.50 -1.62; B 0.51 -2.01 1.62; B 0.51 -2.01 -1.62; Ta -1.19 2.50 0.00; Ta -2.77 -0.26 0.00; Ta 1.95 2.34 0.00; Ta -1.06 -2.90 0.00; B 1.99 -1.19 2.07; B 1.99 -1.19 -2.07; Ta 0.41 -0.27 3.43; Ta 0.41 -0.27 -3.43"}, "path": {"about": "Energies here are r²SCAN's with the quicker settings, over form A, which is the lowest with the final ones. These hops can be repeated without end, and each round advances the guest by 1.55 Å along [1 1 0] on average.", "forms": {"A": {"energy, eV": 0.0, "form": "The guest is on a site of Ta, 0.27 Å from its centre. Empty site: Ta (3.0 Å from the guest)."}, "B": {"energy, eV": 0.03, "form": "The guest is on a site of Ta, 0.31 Å from its centre. Empty site: Ta (3.0 Å from the guest)."}}, "hops": [{"from": "B", "to": "B", "in which": "an atom of Ta moves 3.07 Å", "top, eV": 4.92}, {"from": "B", "to": "B", "in which": "the guest moves 2.91 Å", "top, eV": 3.78}]}, "notes_on_the_results": {"doubts": ["In r²SCAN this ideal crystal would gain by forming vacancies at any chemical potentials, so a real one probably differs from it, and nothing is given for an equilibrium."]}, "run_times": ["r²SCAN relaxation of the perfect supercell, in our DFT code (192 atoms): 106 s on 16 vCPUs (AMD EPYC).", "r²SCAN single points at the full cutoff, on the fine mesh with a search for lower electronic states, and on the coarse mesh, in our DFT code, 2 runs (191 to 192 atoms): 583 to 619 s each on 16 vCPUs (AMD EPYC).", "single points in PBEsol, RPBE, optB86b-vdW, in our DFT code, 2 runs (191 to 192 atoms): 155 to 169 s each on 8 vCPUs (AMD EPYC).", "relaxations of a reference crystal or molecule in each functional, in our DFT code, 8 runs (1 to 36 atoms): 5 to 37 s each on 8 vCPUs (AMD EPYC).", "a search for forms and paths with the learned potential PET-OMat-S 1.0, which only proposes structures (191 atoms): 1,257 s on 8 vCPUs (AMD EPYC).", "a stretch of the search for the lowest path, which is many r²SCAN relaxations and elastic bands, in our DFT code (191 atoms): 331 s on one H100.", "r²SCAN single points at the full cutoff, on the fine mesh with a search for lower electronic states, and on the coarse mesh, in our DFT code, 6 runs (191 to 192 atoms): 28 to 37 s each on one H100.", "single points in PBEsol, RPBE, optB86b-vdW, in our DFT code, 2 runs (191 to 192 atoms): 11 to 58 s each on one H100.", "a search for single sites' forms with the learned potential PET-OMat-S 1.0, which only proposes structures, 2 runs (191 to 192 atoms): 147 to 785 s each on 4 vCPUs (AMD EPYC).", "r²SCAN relaxations of one site, in our DFT code, 2 runs (191 to 192 atoms): 107 to 348 s each on 8 vCPUs (AMD EPYC, AMD EPYC 9755)."]}